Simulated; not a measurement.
{"formula": "Na2TlInF6", "space_group": "R3", "property": "orbital make-up of the electronic states", "method": {"name": "r²SCAN, with Löwdin's projections of the states", "program": "our DFT code", "known_error": "In our tests on 61 crystals, our DFT code and VASP agreed within 0.05 eV on a centre and 1 point on a share nine times in ten, but another choice of orbitals often changes a share by 10 to 60% of itself, and typically moves a centre by 0.1 eV, or by 0.3 for an early metal's d and 0.7 for a metal's p."}, "notes": ["Our DFT code projects the states on free atoms' orbitals, made orthogonal by Löwdin's method, and our own script averages over energy, so counts and shares are approximate.", "A shell's centre is the mean energy of the middle 80% of its filled states, over all its element's atoms, and its marks are the means around their 10% and 90% points. Its count includes its share of the bonds, so a formally empty shell has one too.", "What a shell has below the lowest energy that is counted, as in the 2s bands of N, O and F, is left out, so its count can be short.", "Energies are from the valence-band top, and states are counted down to −12 eV, or −17 for Tl 6s and In 5s. A shell may have gaps between its marks, so its centre is a mean and needn't be a level. Weight in a distant band can pull a mark far out, and the centre too.", "The shares of the highest filled and the lowest empty state are means over any states that are degenerate with them. Those within 0.3 eV can differ, since a flatter band nearby can outweigh that state.", "The rest of the states lies in shells that aren't named, such as most elements' outer s, or in no orbital, as between the atoms. Most metals' empty p shells aren't projected on, so their neighbours' counts and shares take in part of that weight.", "These states are calculated without spin–orbit coupling, which would split In 5p and Tl 6p.", "The remaining notes are on the crystal's structure and ground state.", "Without spin–orbit coupling, the gap in r²SCAN of a halide of Tl or Pb is typically about 10% too narrow.", "With spin–orbit coupling a gap in r²SCAN is usually too narrow, so it needn't be nearer the real one than the gap without."], "values": {"filled_shells": {"Tl 6s": {"electrons_per_atom": 1.8, "centre_eV": -1.83, "lower_mark_eV": -4.2, "upper_mark_eV": 0.0}, "Tl 6p": {"electrons_per_atom": 0.4, "centre_eV": -2.77, "lower_mark_eV": -3.7, "upper_mark_eV": -2.0}, "In 5s": {"electrons_per_atom": 0.4, "centre_eV": -5.16, "lower_mark_eV": -5.3, "upper_mark_eV": -4.9}, "In 5p": {"electrons_per_atom": 0.6, "centre_eV": -3.56, "lower_mark_eV": -4.0, "upper_mark_eV": -2.7}, "F 2p": {"electrons_per_atom": 5.6, "centre_eV": -2.56, "lower_mark_eV": -4.0, "upper_mark_eV": -1.9}}, "shares_within_0.3_eV_of_the_valence_band_top_percent": {"Tl 6s": 50, "F 2p": 46, "In 5p": 1, "the rest": 3}, "shares_within_0.3_eV_of_the_conduction_band_bottom_percent": {"Tl 6p": 46, "In 5s": 18, "F 2p": 12, "In 5p": 2, "Tl 6s": 1, "the rest": 22}, "shares_of_the_highest_filled_state_percent": {"Tl 6s": 52, "F 2p": 45, "the rest": 2}, "shares_of_the_lowest_empty_state_percent": {"Tl 6p": 48, "In 5s": 17, "F 2p": 11, "In 5p": 1, "the rest": 23}}, "structure": {"cell": {"a": 5.884, "c": 15.896}, "sites": [["Na", "3a", 0, 0, 0], ["Na", "3a", 0, 0, 0.4826], ["Tl", "3a", 0, 0, 0.2141], ["In", "3a", 0, 0, 0.6846], ["F", "9b", 0.0253, 0.3543, 0.4138], ["F", "9b", 0.0357, 0.5966, 0.2643]], "relaxed_in": "r²SCAN", "starting_structure": "a calculated one from the Alexandria database"}, "ground_state": {"method": "r²SCAN", "program": "our DFT code", "energy_above_hull_meV_per_atom": 42, "magnetic_order": "none"}, "run_times": {"this_property": ["Our DFT code, r²SCAN single point with density of states (10 atoms, 5×5×5 k-mesh, 12×12×12 k-mesh for the density of states): 30 s on 16 vCPUs (Intel Xeon)."]}}